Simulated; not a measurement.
{"reaction": "Rh(EtCp)(cod) → Rh(cod) + EtCp", "what": "Loss of EtCp from (1,5-cyclooctadiene)(ethylcyclopentadienyl)rhodium as a radical, in the gas", "ligands": {"EtCp": "ethylcyclopentadienyl", "cod": "1,5-cyclooctadiene"}, "about": "Each species is calculated as one uncharged molecule in vacuum, in its lowest form found, whatever its form in a real solid, liquid or vapour. Molecules are chosen to fill series, and some have never been made.", "series": ["Loss of X from Rh(cod)X as a radical, in the gas"], "method": {"program": "The DFT code, in Gaussian basis sets, with all electrons and scalar relativity (X2C).", "structures": "Shapes, conformers and spins were searched with the learned potential OrbMol-v2. The lowest few of each spin were then relaxed in PBE0-D3(BJ), which also gave the harmonic vibrations. That used x2c-TZVPPall on C and H, and the energies' basis on other atoms.", "energies": "Single points on those structures, each with a search for lower electronic states, in x2c-TZVPPall (quadruple zeta from K on) with added diffuse functions, and with no counterpoise correction. Open shells are unrestricted, and so is a singlet where that lowers it. Each species has the spin that is lowest in ωB97M-V, which is the main method. ωB97M(2) is a double hybrid. Its second-order term can fail badly for a partly filled d shell, above all in the first row.", "CCSD(T)": "On restricted Hartree–Fock orbitals, in x2c-TZVPPall, plus MP2's change on going to x2c-QZVPPall with added diffuse functions. Hf to Hg instead have cc-pwCVTZ-PP and cc-pwCVQZ-PP, with core potentials. The valence is correlated, with any shells just under it, and the rest is frozen. It isn't extrapolated to a complete basis.", "thermal_terms": "An ideal gas at 1 bar, of rigid rotors with PBE0-D3(BJ)'s unscaled harmonic vibrations. The entropy of modes under about 100 cm⁻¹ is damped by Grimme's formula. Only one conformer counts, so entropies and free energies of floppy molecules are rough. All the methods share these terms, and the spin–orbit shift.", "charges_and_bond_orders": "Intrinsic charges and spin populations come from the DFT code's own form of intrinsic atomic orbitals, and bond orders are Wiberg–Mayer indices in similar orbitals.", "spin_orbit_coupling": "Its shift is that of self-consistent two-component PBE0, in a triple-zeta basis with spin–orbit core potentials on heavy atoms. A light degenerate radical has its first-order lowering instead, and a free F, Cl or Br atom has its hydride's shift plus that lowering (an atom's from the DFT code's built-in PBE atom)."}, "check_against_measurements": "This reaction counts as unchecked, as the check had too few cases like it. On 30 measured transition metals' bond enthalpies (nearly all to F, Cl or methyl, and none of them to Zr or Hf), ωB97M-V is off by a mean of 18 kJ/mol (4.8%), and passes the marks that were set beforehand.", "check_of_the_search": "Of 139 random reactions that were searched again, with 2.5 times the effort and other random starts, 0 of 263 species and 2 of 32 saddles came out over 4 kJ/mol lower. The largest fall in a barrier was 41 kJ/mol (13%). The reaction enthalpies moved by a mean of 0.1 kJ/mol (0.04%). That leaves out 1 whose repeat hadn't ended.", "doubts": ["Some of these results are doubtful; see the notes after them."], "products_less_reactants": {"enthalpy_at_298_K_kJ_per_mol": {"ωB97M-V": 385.7, "PBE0-D3(BJ)": 377.4, "r²SCAN-D4": 376.9, "ωB97M(2)": 435.2, "CCSD(T)": 417.2}, "agreement": "The 5 values agree on its sign. They span 58 kJ/mol, or 15% of ωB97M-V's.", "its_parts_kJ_per_mol": {"ωB97M-V electronic energy": 401.9, "spin–orbit shift": -0.3, "PBE0-D3(BJ) zero-point energy": -18.7, "heating to 298 K": 2.8}, "PBE0-D3(BJ)_entropy_at_298_K_J_per_mol_K": 220, "ωB97M-V_Gibbs_energy_at_1_bar_kJ_per_mol": {"298 K": 320, "500 K": 274, "700 K": 228}, "D3(BJ)_dispersion's_part_of_PBE0's_value_kJ_per_mol": 30.0}, "the_broken_bond_in_PBE0-D3(BJ)": {"ligand": "EtCp", "binds": "by 5 of its 5 possible donor atoms", "distances_Å": {"Rh–C": [2.212, 2.215, 2.253, 2.271, 2.283]}, "sum_of_those_bonds'_orders": 1.07, "ligand's_intrinsic_charge_e": -0.38, "ligand's_Bader_charge_e": -0.25, "electronic_energy_to_part_the_unrelaxed_fragments_kJ_per_mol": 426, "their_relaxation_afterwards_kJ_per_mol": {"the rest": -11, "the ligand": -20}}, "ceilings_on_the_rate": {"method": "A rough ceiling, as no path was searched: the equilibrium constant, times the rate at which the two products would rejoin if every collision of hard spheres 5 Å across did so, and at most kT/h. A barrier to rejoining, a change of spin or the need to line up makes the real rate lower, perhaps by powers of ten. It's the forward rate alone, in the high-pressure limit, so a small molecule at a reactor's pressure can be far slower, and a surface far faster. The rates aren't checked against measurements, and an error of 10 kJ/mol changes one 8-fold at 300 °C. The methods share their entropies, whose error can be tenfold too, and isn't in the spread.", "200 °C": {"log10_of_the_rate_per_s": {"ωB97M-V": -21.3, "PBE0-D3(BJ)": -20.3, "r²SCAN-D4": -20.3, "ωB97M(2)": -26.7, "CCSD(T)": -24.7}, "spread_across_methods_in_powers_of_ten": 6.4, "in_ωB97M-V": {"set_by": "the products' parting", "ΔH_kJ_per_mol": 385, "log10_of_the_prefactor_of_exp(−ΔH/RT)_per_s": 21.3}}, "300 °C": {"log10_of_the_rate_per_s": {"ωB97M-V": -13.8, "PBE0-D3(BJ)": -13.0, "r²SCAN-D4": -13.0, "ωB97M(2)": -18.3, "CCSD(T)": -16.7}, "spread_across_methods_in_powers_of_ten": 5.3, "in_ωB97M-V": {"set_by": "the products' parting", "ΔH_kJ_per_mol": 385, "log10_of_the_prefactor_of_exp(−ΔH/RT)_per_s": 21.3}}, "400 °C": {"log10_of_the_rate_per_s": {"ωB97M-V": -8.6, "PBE0-D3(BJ)": -7.9, "r²SCAN-D4": -7.9, "ωB97M(2)": -12.4, "CCSD(T)": -11.0}, "spread_across_methods_in_powers_of_ten": 4.5, "in_ωB97M-V": {"set_by": "the products' parting", "ΔH_kJ_per_mol": 384, "log10_of_the_prefactor_of_exp(−ΔH/RT)_per_s": 21.2}}}, "species": [{"species": "Rh(EtCp)(cod)", "name": "(1,5-cyclooctadiene)(ethylcyclopentadienyl)rhodium", "formula": "C15H21Rh", "spin": "singlet", "spins_tried": ["singlet", "triplet"], "starts_relaxed": {"by the learned potential": 58, "by DFT, until clearly higher": 6}, "in_PBE0-D3(BJ)": {"bonds_to_the_centre": [{"ligand": "EtCp", "count": 1, "binds": "by 5 of its 5 possible donor atoms", "distances_Å": {"Rh–C": [2.212, 2.215, 2.253, 2.271, 2.283]}, "sum_of_those_bonds'_orders": 1.07, "ligand's_intrinsic_charge_e": -0.38}, {"ligand": "cod", "count": 1, "binds": "by 4 of its 4 possible donor atoms", "distances_Å": {"Rh–C": [2.096, 2.098, 2.105, 2.11]}, "sum_of_those_bonds'_orders": 2.03, "ligand's_intrinsic_charge_e": -0.35}], "angles_degrees": {"EtCp–Rh–cod": [178]}, "centre's_charge_e": {"intrinsic": 0.72, "Bader": 0.48}, "dipole_moment_D": 0.44, "highest_filled_level_eV": -5.37, "orbital_gap_eV": 5.13, "zero_point_energy_kJ_per_mol": 850.2, "entropy_at_298_K_J_per_mol_K": 506, "strongest_harmonic_infrared_bands_[cm⁻¹,km/mol]": [[3003, 140], [3062, 89], [3095, 54], [3128, 89], [3145, 45]], "atoms_Å": "Rh 0.000 0.000 0.000; C 1.252 -1.670 0.895; C 0.539 -2.211 -0.190; C -0.438 -3.340 -0.170; C -1.219 -3.464 1.127; C 0.941 -1.478 -1.356; C 1.945 -0.540 -1.002; C 2.086 -0.612 0.407; H 1.169 -1.974 1.927; H 0.099 -4.275 -0.366; H -1.131 -3.216 -1.008; H -0.556 -3.655 1.973; H -1.933 -4.288 1.076; H -1.764 -2.542 1.335; H 0.573 -1.664 -2.355; H 2.470 0.125 -1.668; H 2.759 -0.019 1.007; C -1.376 2.312 -1.354; C -0.992 2.900 0.001; C -0.094 1.958 0.781; C -0.589 1.034 1.729; C -2.049 0.826 2.044; C -2.889 0.650 0.781; C -2.076 0.034 -0.343; C -1.410 0.804 -1.325; H -2.333 2.718 -1.709; H -0.627 2.606 -2.093; H -0.479 3.854 -0.142; H -1.882 3.128 0.593; H 0.920 2.313 0.937; H 0.083 0.765 2.540; H -2.125 -0.081 2.649; H -2.435 1.642 2.670; H -3.303 1.606 0.452; H -3.750 0.014 0.996; H -2.391 -0.961 -0.645; H -1.283 0.341 -2.301"}}, {"species": "Rh(cod)", "name": "(1,5-cyclooctadiene)rhodium", "formula": "C8H12Rh", "spin": "doublet", "⟨S²⟩_in_ωB97M-V": 0.755, "spins_tried": ["doublet", "quartet"], "starts_relaxed": {"by the learned potential": 46, "by DFT, until clearly higher": 3}, "in_PBE0-D3(BJ)": {"bonds_to_the_centre": [{"ligand": "cod", "count": 1, "binds": "by 4 of its 4 possible donor atoms", "distances_Å": {"Rh–C": [2.103, 2.104, 2.114, 2.114]}, "sum_of_those_bonds'_orders": 2.13, "ligand's_intrinsic_charge_e": -0.33}], "centre's_charge_e": {"intrinsic": 0.33, "Bader": 0.21}, "centre's_intrinsic_spin_population": 0.81, "dipole_moment_D": 0.4, "highest_filled_level_eV": -4.47, "orbital_gap_eV": 3.42, "zero_point_energy_kJ_per_mol": 474.7, "entropy_at_298_K_J_per_mol_K": 380, "strongest_harmonic_infrared_bands_[cm⁻¹,km/mol]": [[3010, 93], [3062, 80], [3096, 35], [3113, 35], [3131, 55]], "atoms_Å": "Rh 0.000 0.000 0.000; C 2.752 0.582 0.831; C 1.909 1.163 1.984; C 0.442 0.798 1.907; C -0.519 1.597 1.267; C -0.225 2.876 0.525; C 0.980 2.790 -0.433; C 1.177 1.416 -1.039; C 2.004 0.435 -0.469; H 3.103 -0.412 1.118; H 3.654 1.194 0.697; H 2.321 0.809 2.931; H 2.005 2.251 2.006; H 0.081 0.111 2.671; H -1.553 1.482 1.590; H -0.075 3.708 1.225; H -1.118 3.128 -0.052; H 1.893 3.085 0.087; H 0.843 3.522 -1.232; H 0.975 1.332 -2.105; H 2.393 -0.333 -1.137"}}, {"species": "EtCp", "name": "ethylcyclopentadienyl radical", "formula": "C7H9", "smiles": "CCC1=CC=C[CH]1", "spin": "doublet", "⟨S²⟩_in_ωB97M-V": 0.765}], "notes_on_the_results": {"doubts": ["ωB97M-V's reaction energy is 32 kJ/mol below CCSD(T)'s 433 (both electronic), so the main value is unsure.", "The reaction energy by ωB97M(2) lies 49 kJ/mol outside the range of ωB97M-V, PBE0-D3(BJ) and r²SCAN-D4. Either side may be wrong, as where one determinant describes a species badly."]}, "run_times": ["search over shapes, conformers and spins, with the learned potential OrbMol-v2, 3 runs (16 to 37 atoms): 31 to 482 s each on 4 vCPUs (AMD EPYC).", "PBE0-D3(BJ) relaxations and vibrations, in the DFT code (37 atoms): 825 s on 16 vCPUs (AMD EPYC).", "single points in four functionals, with PBE0's charges and bond orders, in the DFT code (37 atoms): 410 s on 16 vCPUs (AMD EPYC).", "PBE0-D3(BJ) relaxations and vibrations, in the DFT code, 2 runs (16 to 21 atoms): 40 to 564 s each on 8 vCPUs (AMD EPYC).", "single points in four functionals, with PBE0's charges and bond orders, in the DFT code, 2 runs (16 to 21 atoms): 56 to 343 s each on 8 vCPUs (AMD EPYC).", "PBE0 single points without and with spin–orbit coupling, in the DFT code (37 atoms): 24 s on 16 vCPUs (AMD EPYC).", "CCSD(T) in a triple-zeta basis, and MP2 in a quadruple-zeta one, in the DFT code, 2 runs (21 to 37 atoms): 117 to 267 s each on one H200.", "PBE0 single points without and with spin–orbit coupling, in the DFT code (21 atoms): 114 s on 8 vCPUs (AMD EPYC).", "PBE0 single points without and with spin–orbit coupling, in the DFT code (16 atoms): 65 s on 4 vCPUs (AMD EPYC).", "CCSD(T) in a triple-zeta basis, and MP2 in a quadruple-zeta one, in the DFT code (16 atoms): 399 s on 16 vCPUs (AMD EPYC).", "PBE0-D3(BJ) single points of the two unrelaxed fragments, in the DFT code (21 atoms): 15 s on 16 vCPUs (AMD EPYC)."]}